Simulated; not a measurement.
{"formula": "Mg5In4Al", "space_group": "P4/mmm", "property": "orbital make-up of the electronic states", "method": {"name": "r²SCAN, with Löwdin's projections of the states", "program": "our DFT code", "known_error": "In our tests on 61 crystals, our DFT code and VASP agreed within 0.05 eV on a centre and 1 point on a share nine times in ten, but another choice of orbitals often changes a share by 10 to 60% of itself, and typically moves a centre by 0.1 eV, or by 0.3 for an early metal's d and 0.7 for a metal's p."}, "notes": ["Our DFT code projects the states on free atoms' orbitals, made orthogonal by Löwdin's method, and our own script averages over energy, so counts and shares are approximate.", "A shell's centre is the mean energy of the middle 80% of its filled states, over all its element's atoms, and its marks are the means around their 10% and 90% points. Its count includes its share of the bonds, so a formally empty shell has one too.", "Energies are from the Fermi level, and states are counted down to −17 eV. A shell may have gaps between its marks, so its centre is a mean and needn't be a level. Weight in a distant band can pull a mark far out, and the centre too.", "Densities of states are of both spins, and are converged to about 5%, except beside narrow peaks and in dips. Those at the Fermi level are averaged over about 0.1 eV, so beside a steep edge they take in its tail.", "The rest of the states lies in shells that aren't named, such as most elements' outer s, or in no orbital, as between the atoms. Most metals' empty p shells aren't projected on, so their neighbours' counts and shares take in part of that weight.", "These states are calculated without spin–orbit coupling, which would split In 5p."], "caution": "The crystal's structure or ground state is in some doubt; see the notes after the results.", "values": {"filled_shells": {"In 5s": {"electrons_per_atom": 1.5, "centre_eV": -5.34, "lower_mark_eV": -8.3, "upper_mark_eV": -1.3}, "In 5p": {"electrons_per_atom": 2.7, "centre_eV": -3.04, "lower_mark_eV": -6.8, "upper_mark_eV": -0.6}, "Al 3p": {"electrons_per_atom": 2.8, "centre_eV": -3.08, "lower_mark_eV": -6.6, "upper_mark_eV": -0.6}}, "states_at_the_fermi_level_per_eV_per_atom": 0.38, "mean_states_per_eV_per_atom_in_ranges_from_the_fermi_level": {"−1.5 to 0 eV": 0.35, "−0.3 to 0 eV": 0.36, "0 to 0.3 eV": 0.4, "0 to 1.5 eV": 0.41}, "shares_at_the_fermi_level_percent": {"In 5p": 44, "In 5s": 13, "Al 3p": 11, "the rest": 32}, "states_at_the_fermi_level_per_eV_per_atom_of_its_element": {"In 5s": 0.12, "In 5p": 0.42, "Al 3p": 0.41}}, "structure": {"cell": {"a": 3.506, "c": 17.916}, "sites": [["Mg", "1a", 0, 0, 0], ["Mg", "2g", 0, 0, 0.2093], ["Mg", "2g", 0, 0, 0.4125], ["In", "2h", 0.5, 0.5, 0.1047], ["In", "2h", 0.5, 0.5, 0.3126], ["Al", "1d", 0.5, 0.5, 0.5]], "relaxed_in": "r²SCAN", "starting_structure": "a calculated one from the Alexandria database"}, "ground_state": {"method": "r²SCAN", "program": "our DFT code", "energy_above_hull_meV_per_atom": 60, "magnetic_order": "none"}, "notes_on_the_results": {"notes": ["Within 1.5 eV of the Fermi level the density of states, per eV and atom and averaged over about 0.1 eV, is highest (0.46) at the upper end of that range. Within 1.5 eV of the Fermi level it is lowest (0.34) at −0.95 eV.", "The remaining notes are on the crystal's structure and ground state.", "Started from a learned potential's guess instead, DFT relaxes the crystal into another form, with space group P4/mmm and 21.92 Å³ per atom, which is 39 meV per atom lower, and which the energy above the hull doesn't count."]}, "run_times": {"this_property": ["Our DFT code, r²SCAN single point with density of states (10 atoms, 300 k-points, 1,444-point k-mesh for the density of states): 17 s on 16 vCPUs (AMD EPYC)."]}}